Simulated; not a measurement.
{"formula": "KNa(O2)3", "space_group": "P-1", "property": "relaxed structure and formation energy", "method": {"name": "r²SCAN", "program": "dft", "known_error": "On oxides and halides in our tests, it missed measured formation enthalpies by 0.07 eV per atom and volumes by 1% on average. Its competing phases and elements may have used any of our builds. Put on one zero, their energies agreed within 0.13 meV per atom in nine of ten, but about one magnetic run in fifty ended in another state."}, "notes": ["DFT took every step of the relaxation. No distortion of lower symmetry was looked for, except any that an order of spins or orbitals brings, so the crystal may be unstable against one.", "The hull is built from a list of measured and predicted phases of these elements, in the same method. Most of those were relaxed by a learned potential and then loosely by DFT, which in a few left the potential's cell as it was.", "A label such as O1 counts that element's sites, in the structure's order.", "The formation energy is relative to bcc K, bcc Na and O₂ molecules.", "Its gap is called direct or indirect in the zone of the magnetic cell, which is twice as large as the crystal's primitive cell and folds its bands.", "Where the moments lie on non-metals, the gap in r²SCAN can be far narrower than a hybrid functional's.", "r²SCAN can choose the wrong magnetic order, or give one to a crystal that really has none."], "caution": "Some of these results are doubtful; see the notes after them.", "values": {"formation_energy_eV_per_atom": -0.663, "energy_above_hull_meV_per_atom": 19, "cohesive_energy_eV_per_atom": 3.03, "band_gap_eV": 0.21, "gap_is_direct": true, "least_direct_gap_eV": 0.21, "density_g_per_cm3": 2.28, "volume_Å3_per_atom": 14.4, "magnetic_order": "antiferromagnetic", "kind_of_order_is_decided_in_this_method": true, "net_moment_μB_per_formula_unit": 0.0, "dimensions_of_bonding": 3, "is_polar": false, "nearest_neighbours_Å": {"O–O": 1.27, "Na–O": 2.42, "K–O": 2.68}, "neighbours": {"K": "10 O (8 at 2.68 to 2.80 and 2 at 3.26 Å) [6 more O at 3.88 to 3.94 Å]", "Na": "10 O at 2.42 to 2.85 Å [4 more O at 3.09 Å]", "O1": "1 O at 1.27 Å, 2 Na at 2.42 and 2.82 Å and 1 K at 2.69 Å", "O2": "1 O at 1.27 Å, 2 Na at 2.49 and 2.85 Å and 1 K at 2.80 Å", "O3": "1 O at 1.32 Å, 1 Na at 2.54 Å and 3 K (1 at 2.68, 1 at 2.69 and 1 at 3.26 Å)"}, "shortest_distances_of_other_pairs_Å": {"K–Na": 3.99}, "lowest_mixture_of_other_formulas": [{"formula": "NaO2", "space_group": "Pnnm", "share_of_atoms": 0.375, "formation_energy_eV_per_atom": -0.856, "structure_is_from": "the Materials Project"}, {"formula": "KO2", "space_group": "Immm", "share_of_atoms": 0.375, "formation_energy_eV_per_atom": -0.945, "structure_is_by_analogy": true}, {"formula": "O2", "space_group": "C2/m", "share_of_atoms": 0.25, "formation_energy_eV_per_atom": -0.028, "structure_is_from": "the Materials Project"}], "energy_above_that_mixture_meV_per_atom": 19, "lower_form_from_a_second_start": {"space_group": "P-1", "cell": {"a": 4.282, "b": 5.324, "c": 5.884, "alpha": 74.84, "beta": 70.99, "gamma": 64.99}, "sites": [["K", "1a", 0, 0, 0], ["Na", "1h", 0.5, 0.5, 0.5], ["O", "2i", 0.1611, 0.21, 0.4646], ["O", "2i", 0.3179, 0.0221, 0.3287], ["O", "2i", 0.4541, 0.4697, 0.9165]]}}, "structure": {"cell": {"a": 4.288, "b": 4.648, "c": 6.133, "alpha": 86.48, "beta": 84.87, "gamma": 71.22}, "sites": [["K", "1a", 0, 0, 0], ["Na", "1h", 0.5, 0.5, 0.5], ["O", "2i", 0.1572, 0.1803, 0.592], ["O", "2i", 0.1774, 0.1824, 0.3838], ["O", "2i", 0.446, 0.4525, 0.9162]], "relaxed_in": "r²SCAN", "before_relaxation": {"source": "a calculated one from the Alexandria database", "space_group": "P-1", "cell": {"a": 4.137, "b": 5.143, "c": 6.16, "alpha": 87.52, "beta": 83.52, "gamma": 72.55}, "sites": [["K", "1a", 0, 0, 0], ["Na", "1h", 0.5, 0.5, 0.5], ["O", "2i", 0.1286, 0.206, 0.5921], ["O", "2i", 0.1738, 0.1918, 0.379], ["O", "2i", 0.4365, 0.4546, 0.9216]]}}, "notes_on_the_results": {"notes": ["Through its 10 O, Na shares faces with 2 Na. That count leaves out K.", "Started from a learned potential's guess instead, DFT relaxes the crystal into another form, with space group P-1 and 14.22 Å³ per atom, which is 18 meV per atom lower. That form is antiferromagnetic, with moments of up to 0.43 μB within atomic spheres.", "Neighbours in that form: K has 10 O at 2.67 to 3.01 Å [6 more O at 3.56 to 3.66 Å]. Na has 8 O (2 at 2.36, 4 at 2.56 and 2 at 2.61 Å). O1 has 1 O at 1.26 Å, 2 Na at 2.56 and 2.61 Å and 1 K at 3.01 Å. O2 has 1 O at 1.26 Å, 1 Na at 2.56 Å and 2 K at 2.75 and 2.90 Å. O3 has 1 O at 1.32 Å, 1 Na at 2.36 Å and 2 K at 2.67 and 2.73 Å. The shortest K–Na distance is 3.94 Å.", "The other values and the later notes are of the crystal, and not of that form.", "Another structure of this formula, one from Alexandria in space group P-1 too, with much the same sites, lies 18 meV per atom below the crystal. That structure has a formation energy of −0.681 eV per atom and 14.2 Å³ per atom, and is listed with 8 atoms in its primitive cell. On its own mesh of k-points, that structure's gap is 0.2 eV in r²SCAN (a full calculation may find another magnetic order, and a gap that differs by about 1 eV)."]}, "run_times": {"relaxation_and_ground_state": ["The learned potential PET-MAD, first guess at the structure, which DFT may not use (8 atoms): 12 s on 4 vCPUs (Intel Xeon).", "r²SCAN single point, 23 runs (8 atoms): from 13 s (80 k-points, spin-polarised) to 64 s (168 k-points, spin-polarised, light settings) on 4 vCPUs (Intel Xeon), summing to 12 min.", "r²SCAN single point, 66 runs (spin-polarised): from 3 s (8 atoms, 180 k-points, light settings) to 55 s (16 atoms, 384 k-points) on 16 vCPUs, summing to 13 min.", "r²SCAN relaxation, 15 runs (spin-polarised): from 9 s (8 atoms, 360 k-points, 2 steps) to 78 s (8 atoms, 432 k-points, 18 steps) on 16 vCPUs, summing to 7.0 min.", "r²SCAN single point with band energies, 2 runs (16 atoms, 384 k-points, spin-polarised): 17 s (bands at 83 k-points) and 22 s (bands at 302 k-points) on 16 vCPUs (AMD EPYC).", "Together these used 6.2 vCPU-hours."]}}